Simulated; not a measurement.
{"formula": "Sr2Ga7Al", "space_group": "P-4m2", "property": "plasma frequency and Fermi velocity", "method": {"name": "r²SCAN", "program": "The DFT code and BoltzTraP2 26.3.1", "known_error": "In our tests on 28 metals, its plasma frequencies missed the measured ones by 13% in the median and were mostly too high, most of all in the magnets Fe and FeSn, at 1.7 and 2.6 times the measured."}, "notes": ["BoltzTraP2 interpolated the bands from 11532 irreducible k-points. The sums over the Fermi surface are at 300 K, without spin–orbit coupling. The plasma frequency is Drude's, unscreened. All electrons are taken to have one mean free path λ, which isn't calculated. Correlations that make electrons heavier are left out."], "values": {"plasma_frequency_eV": 4.19, "rms_fermi_velocity_1e5_m_per_s": 8.76, "resistivity_times_mean_free_path_1e-16_ohm_m2": 26.2, "lowest_plasma_frequency_eV": 2.39, "highest_plasma_frequency_eV": 4.85, "resistivity_times_mean_free_path_along_best_axis_1e-16_ohm_m2": 20.1, "resistivity_times_mean_free_path_along_worst_axis_1e-16_ohm_m2": 66.7}, "structure": {"cell": {"a": 4.413, "c": 10.764}, "sites": [["Sr", "2g", 0, 0.5, 0.2467], ["Ga", "1a", 0, 0, 0], ["Ga", "1b", 0.5, 0.5, 0], ["Ga", "1c", 0.5, 0.5, 0.5], ["Ga", "2g", 0, 0.5, 0.634], ["Ga", "2g", 0, 0.5, 0.8684], ["Al", "1d", 0, 0, 0.5]], "relaxed_in": "r²SCAN", "starting_structure": "a calculated one from the Alexandria database"}, "ground_state": {"method": "r²SCAN", "program": "dft", "energy_above_hull_meV_per_atom": 4, "magnetic_order": "none"}, "notes_on_the_results": {"notes": ["The plasma frequency is 4.85 eV in the ab plane and 2.39 along c, with a root mean square of 4.19. On their own k-mesh, these sums have 0.18 states per eV and atom at the Fermi level.", "The resistivity times λ is 20.1 × 10⁻¹⁶ Ω m² in the ab plane and 66.7 along c, with a harmonic mean of 26.2."]}, "run_times": {"this_property": ["r²SCAN single point with band energies (10 atoms, 256 k-points, bands at 50 k-points): 24 s on 4 vCPUs (AMD EPYC).", "r²SCAN single point with band energies, 17 runs (10 atoms, 256 k-points): from 10 s (bands at 105 k-points) to 78 s (bands at 2,306 k-points) on 16 vCPUs (AMD EPYC), summing to 12 min.", "BoltzTraP2, band interpolation and Boltzmann transport, 5 runs (10 atoms, 5 bands): from 4 s (50 irreducible k-points) to 27 s (1,560 irreducible k-points) on 4 vCPUs (AMD EPYC), summing to 56 s.", "BoltzTraP2, band interpolation and Boltzmann transport, 2 runs (10 atoms, 5 bands): 3.0 min (4,301 irreducible k-points) and 10 min (11,532 irreducible k-points) on 32 vCPUs.", "Together these used 10 vCPU-hours."]}}